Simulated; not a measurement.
{"material": "amorphous SiO₂/largely crystalline HfO₂ with an oxide layer of 75% Al and 25% Ag", "family": "dipole layers between amorphous silica and largely crystalline hafnia", "design": {"dopant": "Al", "codopant": "Ag", "share": 25}, "added_cations_1e14_per_cm2": {"Ag": 1.81, "Al": 5.44}, "method": "Learned potentials made this structure. NEP89 quenched the two films, and PET-MAD relaxed them, and then, with every mass set to 25 u, melted the middle of the stack at 5000 K, held it at 3200 K for 4.5 ps, cooled it to 1400 K in 9 ps and then to 100 K, and relaxed it. r²SCAN at 500 eV (PAW, Γ point, dipole correction) then relaxed it for up to 12 steps, towards 0.12 eV/Å. Atoms tagged 0 stayed where the potentials put them, and those tagged 2 moved as one body. The undoped stacks' and crystalline oxides' values were calculated beforehand in the DFT code, with the same PAW files. A threshold shift is the vacuum step of a blank, which is the same stack with a layer of HfO₂, less this stack's.", "check_against_measurements": "This method missed its check: for six elements, differences between mean shifts were 0.32 V off, where 0.25 was allowed and predicting no change gives 0.44. That supports a large change's direction, and not its size. The other quantities are unchecked. No measured shift was compared for Ag. Measured with Al alone, in other stacks: +40 mV for each 10¹⁴/cm² (Suarez-Segovia et al., IEEE Electron Device Letters), and +0.12 V for 0.56 nm of its oxide (Zheng et al., IEEE Transactions on Electron Devices, 2022).", "limits": "There is no silicon channel, gate metal or fixed charge, and the layer was put at the interface by hand. The potentials have no explicit long-range electrostatics. PET-MAD's energies favour large dipoles more than r²SCAN's do, so it probably exaggerates differences between layers. The slab's free faces can set its gap. The melt's height is fixed by an assumed volume for each oxide, which the added thickness mostly repeats.", "note": "This is one small glass. Its step scatters from glass to glass by 0.6 to 1.2 V, depending on the layer, so only the mean of many is a prediction. A state's shares are as the DFT code divides it among the atoms, and another division would give other shares.", "zero_of_the_shifts": "The blank only adds HfO₂ to HfO₂, which should shift nothing, yet its vacuum step lies 0.26 ± 0.05 V from that of the stack with no layer, for an unknown cause. So the zero of these shifts is unsure by about that much, and those from the blank were mostly more negative than the measured ones.", "threshold_shift_of_all_cells_V": {"mean": -0.353, "standard_error": 0.078, "cells": 125, "mean_from_the_stack_with_no_layer": -0.095}, "r2SCAN": {"vacuum_step_hafnia_less_silica_eV": -1.148, "slab_gap_eV": 3.126, "highest_filled_state_shares": {"Si": 0.0, "O": 0.93, "Hf": 0.06, "Al": 0.0, "Ag": 0.0}, "lowest_empty_state_shares": {"Si": 0.04, "O": 0.41, "Hf": 0.0, "Al": 0.01, "Ag": 0.53}, "threshold_shift_V": -0.785, "largest_force_left_eV_per_angstrom": 0.109, "dopants": {"Ag": {"effective_coordination_number": 3.35, "oxygen_bond_angstrom": 2.376, "share_of_its_oxygens_on_Si": 0.88, "share_of_its_oxygens_on_Hf": 0.0}, "Al": {"effective_coordination_number": 3.92, "oxygen_bond_angstrom": 1.766, "share_of_its_oxygens_on_Si": 0.45, "share_of_its_oxygens_on_Hf": 0.55}}, "Si_O_Si_bridges": 42, "oxygens_on_one_Si": 12, "O_O_bonds": 0}, "structure_from_the_learned_potentials": {"cell_angstrom": [10.5, 10.5, 29.0], "elements": "Si O O O O Si Si O O O Si O Si O O Si Si O Si Si O O O O O O O Si O O Si O O O O O O O Si O Si Si O O Si O Si O O O O Si O O O O Si O O O Si O O Si O O Si O O Si Si Si O Hf Hf O O O O O O O O Hf O Hf O O O O O Hf O Hf O Hf O O O O O Hf Hf O O Hf Hf O O O O O Hf Hf O O O O Hf Hf O O O O Hf Hf O O O O Hf Hf O O Hf Hf O Hf Hf O O O Hf O Al O O O Al O O Ag O O Al Ag O Al O Al O Al", "tags": "000001011011011100101010101100101100001101100101011011011110000110100100221222121111112221212121122121112212111222111122122112111222222112212211111111111111111111", "positions_angstrom": [[2.89, 8.423, 6.031], [7.888, 6.806, 6.379], [8.286, 2.009, 7.357], [9.665, 8.575, 5.883], [4.387, 8.602, 5.455], [6.134, 0.725, 16.279], [6.776, 9.222, 8.912], [4.217, 3.311, 10.055], [8.358, 2.958, 13.252], [8.072, 8.752, 8.048], [0.499, 8.694, 11.029], [0.267, 5.417, 10.506], [1.938, 3.24, 7.098], [7.3, 10.429, 9.824], [7.309, 5.536, 13.451], [9.429, 6.211, 10.035], [1.843, 8.073, 8.572], [3.144, 2.26, 6.618], [7.958, 6.622, 12.512], [1.388, 6.0, 6.573], [6.172, 1.911, 10.844], [4.971, 0.527, 5.866], [4.35, 5.468, 13.125], [1.742, 9.541, 5.674], [10.249, 2.185, 11.57], [8.966, 5.626, 8.567], [8.181, 5.972, 11.02], [9.938, 2.916, 13.052], [0.643, 9.047, 8.031], [0.4, 2.81, 6.794], [0.345, 1.245, 10.403], [2.182, 4.626, 6.335], [4.179, 7.564, 11.556], [7.186, 0.077, 17.328], [7.006, 9.18, 5.621], [5.868, 2.868, 6.31], [1.496, 6.551, 8.104], [10.315, 5.756, 6.275], [3.493, 6.822, 12.858], [6.159, 8.047, 9.842], [8.16, 8.385, 6.454], [6.691, 0.424, 11.249], [9.889, 7.773, 10.26], [10.125, 0.452, 6.403], [8.85, 5.644, 6.944], [2.009, 1.575, 10.36], [0.329, 9.528, 6.493], [1.915, 8.356, 10.159], [4.987, 1.571, 8.369], [7.643, 0.172, 12.484], [2.002, 6.29, 12.462], [9.874, 1.693, 7.375], [0.11, 10.222, 10.745], [5.384, 9.898, 11.52], [2.157, 7.042, 5.595], [6.762, 7.784, 12.364], [5.623, 8.246, 11.351], [2.191, 3.965, 11.368], [0.888, 8.699, 12.568], [5.635, 9.435, 7.785], [4.702, 1.822, 6.777], [6.578, 3.609, 8.671], [3.113, 8.473, 7.648], [1.104, 5.085, 11.84], [9.309, 9.421, 14.736], [1.97, 3.516, 8.683], [2.625, 3.101, 10.093], [10.328, 1.296, 8.86], [8.047, 4.34, 6.48], [5.564, 2.613, 9.501], [7.188, 3.207, 7.202], [5.518, 9.542, 6.172], [3.434, 2.092, 21.717], [10.434, 0.622, 23.11], [3.484, 7.563, 19.095], [6.93, 2.092, 21.721], [5.179, 4.579, 23.487], [5.185, 7.02, 23.538], [5.33, 0.356, 19.442], [5.186, 9.829, 23.483], [10.418, 2.457, 17.446], [8.496, 8.376, 19.948], [4.66, 2.973, 19.872], [3.58, 1.145, 19.723], [3.888, 8.154, 17.319], [4.924, 8.269, 15.655], [10.431, 4.62, 21.53], [10.428, 7.343, 21.724], [10.439, 9.871, 21.526], [8.969, 6.676, 16.208], [1.687, 9.826, 23.481], [6.795, 6.764, 19.479], [3.431, 4.62, 21.531], [3.366, 4.445, 19.295], [10.432, 2.094, 21.724], [9.11, 4.29, 17.882], [5.483, 2.158, 16.72], [3.432, 7.341, 21.727], [8.68, 4.579, 23.485], [6.998, 8.083, 17.96], [6.936, 7.339, 21.718], [0.448, 6.561, 16.933], [8.438, 8.445, 16.465], [9.837, 5.923, 18.565], [1.686, 1.768, 23.533], [3.435, 0.622, 23.108], [5.988, 4.403, 16.777], [8.678, 7.024, 23.545], [10.193, 8.632, 17.572], [9.079, 0.373, 19.322], [9.012, 3.26, 19.664], [3.438, 9.866, 21.526], [6.932, 5.873, 23.114], [8.68, 3.209, 22.012], [7.138, 5.148, 18.27], [5.425, 8.312, 19.917], [5.6, 6.137, 15.72], [4.829, 5.959, 19.419], [6.931, 0.624, 23.112], [8.682, 8.459, 22.009], [7.865, 3.592, 16.298], [1.68, 4.576, 23.486], [8.686, 9.832, 23.477], [2.298, 6.05, 18.471], [0.015, 1.928, 19.325], [1.682, 8.457, 22.009], [2.433, 2.727, 15.62], [3.765, 7.825, 14.103], [4.069, 4.091, 17.402], [5.18, 1.772, 23.54], [5.181, 3.212, 22.012], [5.185, 8.457, 22.011], [1.676, 7.018, 23.539], [6.933, 9.869, 21.529], [10.427, 5.872, 23.115], [7.052, 9.926, 19.263], [1.762, 8.363, 19.882], [1.683, 3.21, 22.01], [3.429, 5.871, 23.117], [5.867, 3.711, 14.731], [8.68, 1.772, 23.539], [6.933, 4.617, 21.53], [10.476, 9.33, 19.404], [0.271, 4.64, 16.393], [7.455, 2.879, 14.705], [1.799, 3.135, 19.864], [7.132, 1.087, 14.967], [1.313, 0.397, 19.519], [7.779, 10.071, 14.112], [0.129, 4.412, 12.916], [0.067, 2.312, 14.402], [3.113, 3.712, 13.849], [0.894, 7.478, 15.255], [9.287, 7.248, 13.072], [5.774, 5.34, 14.108], [3.224, 10.241, 11.005], [3.077, 1.42, 17.928], [3.701, 2.444, 16.746], [6.869, 8.798, 15.051], [10.452, 8.186, 13.98], [4.903, 10.293, 15.829], [0.71, 2.979, 15.893]]}, "structure_after_r2SCAN": {"cell_angstrom": [10.5, 10.5, 29.0], "elements": "Si O O O O Si Si O O O Si O Si O O Si Si O Si Si O O O O O O O Si O O Si O O O O O O O Si O Si Si O O Si O Si O O O O Si O O O O Si O O O Si O O Si O O Si O O Si Si Si O Hf Hf O O O O O O O O Hf O Hf O O O O O Hf O Hf O Hf O O O O O Hf Hf O O Hf Hf O O O O O Hf Hf O O O O Hf Hf O O O O Hf Hf O O O O Hf Hf O O Hf Hf O Hf Hf O O O Hf O Al O O O Al O O Ag O O Al Ag O Al O Al O Al", "tags": "000001011011011100101010101100101100001101100101011011011110000110100100221222121111112221212121122121112212111222111122122112111222222112212211111111111111111111", "positions_angstrom": [[2.89, 8.423, 6.031], [7.888, 6.806, 6.379], [8.286, 2.009, 7.357], [9.665, 8.575, 5.883], [4.387, 8.602, 5.455], [5.917, 0.369, 16.134], [6.776, 9.222, 8.912], [4.196, 3.306, 10.055], [8.208, 2.908, 13.158], [8.072, 8.752, 8.048], [0.479, 8.626, 11.015], [0.096, 5.297, 10.58], [1.938, 3.24, 7.098], [7.262, 10.436, 9.822], [7.024, 5.536, 13.293], [9.349, 6.177, 10.046], [1.843, 8.073, 8.572], [3.144, 2.26, 6.618], [7.838, 6.56, 12.43], [1.388, 6.0, 6.573], [6.136, 1.906, 10.85], [4.971, 0.527, 5.866], [4.148, 5.214, 13.05], [1.742, 9.541, 5.674], [10.143, 2.12, 11.494], [8.966, 5.626, 8.567], [8.012, 5.978, 10.914], [9.792, 2.768, 12.989], [0.643, 9.047, 8.031], [0.4, 2.81, 6.794], [0.353, 1.199, 10.38], [2.182, 4.626, 6.335], [4.22, 7.447, 11.621], [6.913, -0.259, 17.238], [7.006, 9.18, 5.621], [5.868, 2.868, 6.31], [1.496, 6.551, 8.104], [10.315, 5.756, 6.275], [3.41, 6.641, 12.824], [6.113, 8.058, 9.832], [8.16, 8.385, 6.454], [6.626, 0.407, 11.241], [9.856, 7.722, 10.26], [10.125, 0.452, 6.403], [8.85, 5.644, 6.944], [2.009, 1.535, 10.378], [0.329, 9.528, 6.493], [1.899, 8.298, 10.17], [4.987, 1.571, 8.369], [7.593, 0.104, 12.455], [1.882, 6.227, 12.412], [9.874, 1.693, 7.375], [0.154, 10.171, 10.737], [5.295, 9.89, 11.506], [2.157, 7.042, 5.595], [6.852, 7.918, 12.313], [5.595, 8.249, 11.347], [2.122, 3.922, 11.343], [0.787, 8.613, 12.582], [5.635, 9.435, 7.785], [4.702, 1.822, 6.777], [6.578, 3.609, 8.671], [3.113, 8.473, 7.648], [0.998, 4.969, 11.866], [9.106, 9.058, 14.646], [1.97, 3.516, 8.683], [2.606, 3.064, 10.09], [10.328, 1.296, 8.86], [8.047, 4.34, 6.48], [5.549, 2.618, 9.5], [7.188, 3.207, 7.202], [5.518, 9.542, 6.172], [3.091, 1.578, 21.548], [10.09, 0.108, 22.942], [3.15, 7.087, 18.978], [6.586, 1.578, 21.553], [4.836, 4.065, 23.318], [4.842, 6.506, 23.369], [4.961, -0.117, 19.303], [4.842, 9.315, 23.315], [10.147, 2.008, 17.305], [8.103, 7.86, 19.749], [4.319, 2.486, 19.701], [3.189, 0.669, 19.537], [3.57, 7.803, 17.264], [4.773, 7.903, 15.712], [10.088, 4.106, 21.361], [10.085, 6.829, 21.556], [10.096, 9.357, 21.357], [8.722, 6.253, 16.037], [1.343, 9.312, 23.312], [6.48, 6.35, 19.288], [3.088, 4.106, 21.363], [3.067, 3.97, 19.133], [10.088, 1.58, 21.555], [8.838, 3.877, 17.76], [5.227, 1.798, 16.524], [3.089, 6.827, 21.559], [8.336, 4.065, 23.317], [6.59, 7.672, 17.698], [6.593, 6.825, 21.55], [0.223, 6.13, 16.818], [8.199, 8.012, 16.315], [9.565, 5.516, 18.43], [1.343, 1.254, 23.365], [3.091, 0.108, 22.94], [5.724, 3.979, 16.632], [8.335, 6.51, 23.376], [9.925, 8.192, 17.423], [8.762, -0.107, 19.2], [8.692, 2.794, 19.501], [3.095, 9.352, 21.358], [6.589, 5.359, 22.945], [8.337, 2.695, 21.844], [6.856, 4.728, 18.129], [5.1, 7.847, 19.745], [5.36, 5.754, 15.645], [4.498, 5.485, 19.284], [6.588, 0.11, 22.944], [8.338, 7.945, 21.841], [7.623, 3.18, 16.19], [1.336, 4.062, 23.317], [8.343, 9.318, 23.309], [1.995, 5.592, 18.278], [-0.325, 1.453, 19.17], [1.338, 7.943, 21.841], [2.174, 2.326, 15.453], [3.641, 7.564, 14.125], [3.788, 3.656, 17.244], [4.836, 1.258, 23.371], [4.838, 2.698, 21.843], [4.842, 7.943, 21.842], [1.332, 6.504, 23.371], [6.589, 9.355, 21.36], [10.084, 5.358, 22.947], [6.677, 9.483, 19.11], [1.408, 7.858, 19.726], [1.34, 2.696, 21.841], [3.086, 5.357, 22.948], [5.728, 3.402, 14.538], [8.337, 1.258, 23.37], [6.59, 4.103, 21.362], [10.158, 8.862, 19.252], [0.013, 4.214, 16.282], [7.291, 2.53, 14.563], [1.484, 2.618, 19.695], [6.937, 0.743, 14.852], [1.001, -0.087, 19.352], [7.595, 9.724, 13.979], [0.121, 4.208, 12.983], [-0.21, 1.967, 14.288], [2.892, 3.622, 13.94], [0.726, 7.11, 15.188], [9.271, 6.936, 12.973], [5.594, 5.052, 14.002], [2.937, 10.152, 11.721], [2.79, 0.962, 17.722], [3.441, 2.011, 16.581], [6.665, 8.481, 14.95], [10.351, 7.92, 13.931], [4.677, 9.936, 15.72], [0.456, 2.566, 15.788]]}, "run_times": ["melt and quench of 2 cells with the learned potential PET-MAD, 64 runs (162 atoms): 2,179 to 6,500 s each on 4 vCPUs (AMD EPYC, Intel Xeon).", "r²SCAN relaxation, 127 runs (162 atoms): 92 to 948 s each on 16 vCPUs (AMD EPYC, Intel Xeon).", "HSE06 single point, 4 runs (162 atoms): 328 to 1,134 s each on 16 vCPUs (AMD EPYC, Intel Xeon)."]}